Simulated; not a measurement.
{"formula": "Ag6ZnF8", "space_group": "R-3", "property": "relaxed structure and formation energy", "method": {"name": "r²SCAN", "program": "dft", "known_error": "On oxides and halides in our tests, it missed measured formation enthalpies by 0.07 eV per atom and volumes by 1% on average. Its competing phases and elements may have used any of our builds. Put on one zero, their energies agreed within 0.13 meV per atom in nine of ten, but about one magnetic run in fifty ended in another state."}, "notes": ["The hull is built from a list of measured and predicted phases of these elements, in the same method. Most of those were relaxed by a learned potential and then loosely by DFT, which in a few left the potential's cell as it was.", "In our tests the cohesive energies of 22 transition metals missed by 0.4 eV per atom on average, and a compound carries its elements' errors in proportion.", "A label such as F1 counts that element's sites, in the structure's order.", "The formation energy is relative to fcc Ag, hcp Zn and F₂ molecules.", "Our list of phases has no other structure of this formula, so none was compared.", "r²SCAN puts Cu's and Ag's filled d levels too high, so such a compound's gap is typically 1 to 2 eV too narrow, and can close."], "structure": {"cell": {"a": 7.089, "c": 14.156}, "sites": [["Ag", "18f", 0.0051, 0.4203, 0.0924], ["Zn", "3a", 0, 0, 0], ["F", "6c", 0, 0, 0.3476], ["F", "18f", 0.027, 0.2453, 0.9175]], "relaxed_in": "r²SCAN", "before_relaxation": {"source": "a calculated one from the Alexandria database", "space_group": "R-3", "cell": {"a": 7.273, "c": 14.383}, "sites": [["Ag", "18f", 0.0066, 0.4201, 0.0935], ["Zn", "3a", 0, 0, 0], ["F", "6c", 0, 0, 0.3558], ["F", "18f", 0.0348, 0.2479, 0.9175]]}}, "values": {"formation_energy_eV_per_atom": -1.433, "energy_above_hull_meV_per_atom": 16, "cohesive_energy_eV_per_atom": 3.15, "band_gap_eV": 0.89, "gap_is_direct": false, "least_direct_gap_eV": 0.9, "density_g_per_cm3": 6.99, "volume_Å3_per_atom": 13.69, "magnetic_order": "none", "dimensions_of_bonding": 3, "is_polar": false, "nearest_neighbours_Å": {"Zn–F": 2.02, "Ag–F": 2.37}, "neighbours": {"Ag": "7 F at 2.37 to 2.81 Å and 3 Ag (1 at 2.86 and 2 at 2.97 Å)", "Zn": "6 F at 2.02 Å [ZnF₆ octahedron]", "F1": "6 Ag (3 at 2.37 and 3 at 2.63 Å)", "F2": "1 Zn at 2.02 Å and 5 Ag at 2.39 to 2.81 Å"}, "shortest_distances_of_other_pairs_Å": {"Ag–Zn": 3.24}, "lowest_mixture_of_other_formulas": [{"formula": "AgF", "space_group": "P6_3/mmc", "share_of_atoms": 0.533, "formation_energy_eV_per_atom": -1.159, "structure_is_from": "our own calculations"}, {"formula": "Ag2ZnF4", "space_group": "Pbam", "share_of_atoms": 0.467, "formation_energy_eV_per_atom": -1.78, "structure_is_from": "OQMD"}], "energy_above_that_mixture_meV_per_atom": 16}, "notes_on_the_results": {"notes": ["DFT reaches this structure both by itself and after a learned potential has taken the relaxation's first steps. No distortion of lower symmetry was looked for, except any that an order of spins or orbitals brings, so the crystal may be unstable against one.", "Through its 7 F, Ag shares faces with 3 Ag and 1 Zn, edges with 7 Ag, and corners with 6 Ag and 2 Zn. Through its 6 F, Zn shares faces with 6 Ag, and corners with 12 Ag.", "The AgF in the mixture lies 20 meV per atom below a measured form, which is in space group Fm-3m (COD 9008598).", "No lower state came from starting with parallel or opposed spins.", "The band gap is indirect, from a point near k = (0.04, 0.08, 0.63) to Γ. The least direct gap lies at Γ. Here k is in the reciprocal axes of the conventional cell."]}, "run_times": {"relaxation_and_ground_state": ["The learned potential PET-MAD, first guess at the structure, which DFT may not use (15 atoms): 12 s on 4 vCPUs (AMD EPYC).", "r²SCAN single point, 6 runs (15 atoms): from 7 s (4×4×4 k-mesh, light settings) to 16 s (6×6×6 k-mesh) on 4 vCPUs (AMD EPYC), summing to 76 s.", "r²SCAN relaxation (15 atoms, 80 k-points, 6 steps): 8 s on 16 vCPUs (AMD EPYC).", "r²SCAN relaxation (15 atoms, 50 k-points, 6 steps): 13 s on 4 vCPUs (AMD EPYC).", "r²SCAN single point with band energies (15 atoms, 5×5×5 k-mesh, bands at 113 k-points): 11 s on 16 vCPUs (AMD EPYC).", "r²SCAN single point with band energies (15 atoms, 5×5×5 k-mesh, bands at 18 k-points): 11 s on 4 vCPUs (AMD EPYC).", "Together these used 13 vCPU-minutes."]}}